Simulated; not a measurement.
{"formula": "La2Zn2Si3", "space_group": "Cmcm", "property": "plasma frequency and Fermi velocity", "method": {"name": "r²SCAN", "program": "The DFT code and BoltzTraP2 26.3.1", "known_error": "In our tests on 28 metals, its plasma frequencies missed the measured ones by 13% in the median and were mostly too high, most of all in the magnets Fe and FeSn, at 1.7 and 2.6 times the measured."}, "notes": ["BoltzTraP2 interpolated the bands from 6292 irreducible k-points. The sums over the Fermi surface are at 300 K, without spin–orbit coupling. The plasma frequency is Drude's, unscreened. All electrons are taken to have one mean free path λ, which isn't calculated. Correlations that make electrons heavier are left out."], "values": {"plasma_frequency_eV": 2.46, "rms_fermi_velocity_1e5_m_per_s": 3.63, "resistivity_times_mean_free_path_1e-16_ohm_m2": 33.6, "lowest_plasma_frequency_eV": 2.27, "highest_plasma_frequency_eV": 2.56, "resistivity_times_mean_free_path_along_best_axis_1e-16_ohm_m2": 28.2, "resistivity_times_mean_free_path_along_worst_axis_1e-16_ohm_m2": 40.2}, "structure": {"cell": {"a": 4.383, "b": 18.91, "c": 6.95}, "sites": [["La", "4c", 0, 0.0486, 0.25], ["La", "4c", 0, 0.8373, 0.25], ["Zn", "8f", 0, 0.3251, 0.5694], ["Si", "4c", 0, 0.2146, 0.25], ["Si", "8f", 0, 0.4428, 0.0792]], "relaxed_in": "r²SCAN", "starting_structure": "a calculated one from the Alexandria database"}, "ground_state": {"method": "r²SCAN", "program": "dft", "energy_above_hull_meV_per_atom": 104, "magnetic_order": "none"}, "notes_on_the_results": {"notes": ["The plasma frequency is 2.56 eV along c, 2.54 along a and 2.27 along b, with a root mean square of 2.46. On their own k-mesh, these sums have 0.36 states per eV and atom at the Fermi level.", "The resistivity times λ is 28.2 × 10⁻¹⁶ Ω m² along c, 34.5 along a and 40.2 along b, with a harmonic mean of 33.6."]}, "run_times": {"this_property": ["r²SCAN single point with band energies, 15 runs (14 atoms, 162 k-points): from 11 s (bands at 144 k-points) to 2.2 min (bands at 1,573 k-points) on 16 vCPUs, summing to 9.9 min.", "BoltzTraP2, band interpolation and Boltzmann transport, 5 runs (14 atoms, 6 bands): from 3 s (62 irreducible k-points) to 44 s (2,261 irreducible k-points) on 4 vCPUs (AMD EPYC), summing to 63 s.", "BoltzTraP2, band interpolation and Boltzmann transport (14 atoms, 6 bands, 6,292 irreducible k-points): 1.9 min on 32 vCPUs (Intel Xeon).", "Together these used 3.8 vCPU-hours."]}}